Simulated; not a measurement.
{"formula": "Sc3InSn2", "space_group": "C2/c", "property": "optical response and colour of a metal", "method": {"name": "r²SCAN", "program": "dft", "known_error": "In our tests on 21 metals, its reflectance near 633 nm missed the measured one by 4 percentage points in the median, but by 19 to 28 in copper, TiN and AuAl₂, and in an earlier test by 38 in VN."}, "notes": ["The spectrum is that of independent particles, without local fields or spin–orbit coupling. The free electrons' damping isn't calculated, but taken as 0.1 eV. The transitions between bands are smeared by 0.1 eV, and their lifetimes, which would smooth peaks and dips, are left out.", "A reflectance is a flat surface's at normal incidence, and the colour is that of its mirror reflection in daylight. They and ε are means over polarisations. The film is free-standing and has that mean ε, and the sunlight is AM1.5G. The sphere is far smaller than the wavelength, and a value for a range is a mean over photon energy.", "The lowest plasmon is taken as the first energy at which ε₁ rises through zero with an ε₂ under 2, or under 5 if that zero is sharp. The strongest peak of energy loss can lie far higher. Over 8 eV ε₁ often grazes zero, so the plasmon can be many eV wide, and another zero could have counted. Its energy hasn't been tested against measurement."], "values": {"unscreened_plasma_energy_of_free_electrons_eV": 2.52, "least_unscreened_plasma_energy_over_polarisations_eV": 2.16, "polarisation_of_plasmon_and_onset": "in the direction in which the crystal conducts best", "lowest_plasmon_eV": 13.75, "interband_onset_eV": null, "reflectance_percent": {"450 nm": 55, "550 nm": 54, "633 nm": 54, "650 nm": 54}, "permittivity_at_633_nm": {"ε1": 2.8, "ε2": 23}, "interband_ε2": {"0.5 eV": 48, "0.75 eV": 39, "1 eV": 36, "1.25 eV": 32, "1.5 eV": 26, "2 eV": 23, "3 eV": 14, "5 eV": 10}, "colour_CIELAB": {"L*": 79, "a*": -1, "b*": 0, "C*": 1}, "sunlight_absorbed_by_an_opaque_piece_percent": 43, "daylight_through_a_10_nm_film_percent": 20, "width_of_hyperbolic_range_eV": 0.0, "absorption_of_a_small_sphere_in_water_um2_per_um3": {"400 to 700 nm": 14, "700 to 1350 nm": 4.8}, "mean_interband_ε2_from_800_to_2500_nm": 35}, "structure": {"cell": {"a": 15.679, "b": 5.975, "c": 5.972, "beta": 101.68}, "sites": [["Sc", "4e", 0, 0.1168, 0.25], ["Sc", "8f", 0.1691, 0.3791, 0.5835], ["In", "4e", 0, 0.6123, 0.25], ["Sn", "8f", 0.1638, 0.1191, 0.0693]], "relaxed_in": "r²SCAN", "starting_structure": "a calculated one from the Alexandria database"}, "ground_state": {"method": "r²SCAN", "program": "dft", "energy_above_hull_meV_per_atom": 107, "magnetic_order": "none"}, "notes_on_the_results": {"notes": ["The free electrons' plasma energy is 2.52 eV (3.0 at 23° from a, 2.4 along b and 2.2 at 35° from c). The plasmon is given for light polarised in the direction in which the crystal conducts best. That polarisation's ε₁ first rises through zero at 0.72 eV, but with an ε₂ of 37 that is too damped to count as a plasmon. The lowest zero that is sharp, or has little loss, is the plasmon at 13.75 eV.", "For light polarised in the direction in which the crystal conducts best, the ε₂ of the transitions between bands is already over 1 at 0.3 eV, the lowest energy that is looked at, so no onset is given. A clear window, in which it stays under 1 just above the plasmon, is looked for only where the plasmon lies under 5 eV.", "At 633 nm, depending on the polarisation, the reflectance runs from 51 to 59%, a contrast of 8 points.", "The absorption of a small sphere of it in water has no strong, clear peak between 0.5 and 5 eV, but rises to 54 μm² per μm³ by 5 eV. The sphere's plasmon needs ε₁ near −3.5 and a small ε₂.", "From 2.04 eV to 2.60 eV, ε₁ is negative for one polarisation and positive for another, and that is the widest of several such stretches. But to count as hyperbolic it has to be larger in size than ε₂ in both, and no such range is 0.05 eV wide. Within that stretch it comes nearest at 2.24 eV, where ε is −4.6 + 26i nearly perpendicular to the ab plane and 3.2 + 19i along b."]}, "run_times": {"this_property": ["r²SCAN single point with independent-particle optics (12 atoms, 224 k-points, 112-point k-mesh for the optics, 182 bands, k·p interpolation between the k-points): 34 s on 16 vCPUs (AMD EPYC)."]}}